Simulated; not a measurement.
{"formula": "La3HfP4", "space_group": "Cmmm", "property": "plasma frequency and Fermi velocity", "method": {"name": "r²SCAN", "program": "The DFT code and BoltzTraP2 26.3.1", "known_error": "In our tests on 28 metals, its plasma frequencies missed the measured ones by 13% in the median and were mostly too high, most of all in the magnets Fe and FeSn, at 1.7 and 2.6 times the measured."}, "notes": ["BoltzTraP2 interpolated the bands from 432 irreducible k-points. The sums over the Fermi surface are at 300 K, without spin–orbit coupling. The plasma frequency is Drude's, unscreened. All electrons are taken to have one mean free path λ, which isn't calculated. Correlations that make electrons heavier are left out."], "values": {"plasma_frequency_eV": 3.62, "rms_fermi_velocity_1e5_m_per_s": 7.17, "resistivity_times_mean_free_path_1e-16_ohm_m2": 27.1, "lowest_plasma_frequency_eV": 3.58, "highest_plasma_frequency_eV": 3.7, "resistivity_times_mean_free_path_along_best_axis_1e-16_ohm_m2": 26.4, "resistivity_times_mean_free_path_along_worst_axis_1e-16_ohm_m2": 27.5}, "structure": {"cell": {"a": 8.298, "b": 11.646, "c": 4.111}, "sites": [["La", "2a", 0, 0, 0], ["La", "4f", 0.25, 0.25, 0.5], ["Hf", "2b", 0.5, 0, 0], ["P", "4h", 0.2759, 0, 0.5], ["P", "4i", 0, 0.2656, 0]], "relaxed_in": "r²SCAN", "starting_structure": "a calculated one from the Alexandria database"}, "ground_state": {"method": "r²SCAN", "program": "dft", "energy_above_hull_meV_per_atom": 69, "magnetic_order": "none"}, "notes_on_the_results": {"notes": ["The plasma frequency is 3.70 eV along c, 3.58 along a and 3.58 along b, with a root mean square of 3.62. On their own k-mesh, these sums have 0.24 states per eV and atom at the Fermi level.", "The resistivity times λ is 26.4 × 10⁻¹⁶ Ω m² along c, 27.4 along a and 27.5 along b, with a harmonic mean of 27.1."]}, "run_times": {"this_property": ["r²SCAN single point with band energies (8 atoms, 240 k-points, bands at 74 k-points): 20 s on 4 vCPUs (AMD EPYC).", "r²SCAN single point with band energies, 4 runs (8 atoms, 240 k-points): from 11 s (bands at 185 k-points) to 19 s (bands at 320 k-points) on 16 vCPUs (AMD EPYC), summing to 60 s.", "BoltzTraP2, band interpolation and Boltzmann transport, 3 runs (8 atoms, 2 bands): from 2 s (74 irreducible k-points) to 3 s (432 irreducible k-points) on 4 vCPUs (AMD EPYC), summing to 7 s.", "Together these used 18 vCPU-minutes."]}}